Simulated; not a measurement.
{"formula": "SmMnSbO", "space_group": "P4/nmm", "property": "Mössbauer parameters", "of": {"nucleus": "121Sb"}, "method": {"name": "r²SCAN", "program": "our DFT code", "known_error": "In our tests its isomer shifts missed 16 measured ones by 0.5 mm/s on average, and its quadrupole couplings missed 83 measured ones of various elements, three of them Sb's, by 10% in the median."}, "notes": ["The parameters are for atoms at rest. Velocities are for the γ ray of 37.13 keV. The coupling is eQVzz, for the ground level's tabulated quadrupole moment Q of −543 mb (Stone, IAEA, INDC(NDS)-0833, 2021).", "The hyperfine field rests on the calculated magnetic order, leaves out its orbital and dipolar parts, and isn't given as a value. At Sb in Pd₂MnSb it was 15% too large (Phys. Rev. C 13, OSTI 7362589).", "The isomer shift is against InSb, from the density at the nucleus by a straight line that is fitted to the measured shifts of 16 sites. In our tests that line put InSb itself at +0.47 mm/s, and not at zero. How well it ranks similar crystals hasn't been tested. Any hyperfine field from the 4f moments of Sm is left out.", "Spin–orbit coupling is left out, which can move the gradients at and beside Sb. In our tests it moved some heavy elements' by next to nothing, and Bi's in Bi₂Se₃ by over half.", "The gradients are those of the magnetic state, whose order, uneven filling of the orbitals or slight distortion can give a site a gradient or an asymmetry that the structure's symmetry forbids.", "The remaining notes are on the crystal's structure and ground state.", "Sm is calculated as trivalent, with its 4f electrons held in the core, so their moment and levels are left out. Its PAW file is pslibrary's, regenerated with an added f projector that was set by agreement with VASP.", "Sm's empty 4f level may really lie below the conduction band, and narrow the gap.", "The ground state's values with spin–orbit coupling are our DFT code's without it, plus the changes that VASP finds in r²SCAN, since our DFT code can't add it with our PAW files that hold 4f electrons in the core.", "r²SCAN can choose the wrong magnetic order, or give one to a crystal that really has none."], "caution": "The crystal's structure or ground state is in some doubt; see the notes after the results.", "values": {"sites": {"Sb": {"isomer_shift_mm_per_s": 1.26, "quadrupole_coupling_mm_per_s": 1.53, "Vzz_1e21_V_per_m2": -3.49, "asymmetry": 0, "Vzz_axis": "along c", "contact_hyperfine_field_T": null}}}, "structure": {"origin_choice": 2, "cell": {"a": 4.135, "c": 9.51}, "sites": [["Sm", "2c", 0.25, 0.25, 0.3866], ["Mn", "2a", 0.75, 0.25, 0], ["Sb", "2c", 0.25, 0.25, 0.8154], ["O", "2b", 0.75, 0.25, 0.5]], "relaxed_in": "r²SCAN", "starting_structure": "a calculated one from the Materials Project"}, "ground_state": {"method": "r²SCAN", "program": "our DFT code", "energy_above_hull_meV_per_atom": 0, "magnetic_order_without_4f_moments": "antiferromagnetic"}, "notes_on_the_results": {"notes": ["At Sb the calculation gives a contact hyperfine field of zero.", "By Löwdin's projections, Sb's valence shell holds 1.66 s and 4.27 p electrons, of which the p orbital along the axis of Vzz holds 1.44 electrons, and the two across it 1.41 each on average. These counts move charge from anions to cations, so they compare only between sites with like neighbours, and to about 0.03 electron. In our tests an imbalance of under 0.2 electron followed the gradient poorly. In a few test crystals an s electron was worth about −19 mm/s of shift, and a p electron +1.", "The remaining notes are on the crystal's structure and ground state.", "Without a U, the gap in r²SCAN of a compound with moments on an open d shell can be several times too narrow."]}, "run_times": {"this_property": ["Our DFT code, r²SCAN single point with electric field gradients (8 atoms, 256 k-points, spin-polarised): 38 s on 4 vCPUs (AMD EPYC).", "Our DFT code, r²SCAN single point (8 atoms, 256 k-points, spin-polarised): 37 s on 4 vCPUs (AMD EPYC).", "Together these used 5.0 vCPU-minutes."]}}